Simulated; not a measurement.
{"formula": "La2Ni3PdSi4", "space_group": "P-4m2", "property": "optical response and colour of a metal", "method": {"name": "r²SCAN", "program": "dft", "known_error": "In our tests on 21 metals, its reflectance near 633 nm missed the measured one by 4 percentage points in the median, but by 19 to 28 in copper, TiN and AuAl₂, and in an earlier test by 38 in VN."}, "notes": ["The spectrum is that of independent particles, without local fields or spin–orbit coupling. The free electrons' damping isn't calculated, but taken as 0.1 eV. The transitions between bands are smeared by 0.1 eV, and their lifetimes, which would smooth peaks and dips, are left out.", "A reflectance is a flat surface's at normal incidence, and the colour is that of its mirror reflection in daylight. They and ε are means over polarisations. The film is free-standing and has that mean ε, and the sunlight is AM1.5G. The sphere is far smaller than the wavelength, and a value for a range is a mean over photon energy.", "r²SCAN misplaces the f levels of La, so the transitions from or to them are unreliable.", "The lowest plasmon is taken as the first energy at which ε₁ rises through zero with an ε₂ under 2, or under 5 if that zero is sharp. The strongest peak of energy loss can lie far higher. Over 8 eV ε₁ often grazes zero, so the plasmon can be many eV wide, and another zero could have counted. Its energy hasn't been tested against measurement."], "structure": {"cell": {"a": 4.117, "c": 9.793}, "sites": [["La", "2g", 0, 0.5, 0.2576], ["Ni", "1a", 0, 0, 0], ["Ni", "2g", 0, 0.5, 0.6182], ["Pd", "1b", 0.5, 0.5, 0], ["Si", "1c", 0.5, 0.5, 0.5], ["Si", "1d", 0, 0, 0.5], ["Si", "2g", 0, 0.5, 0.8678]], "relaxed_in": "r²SCAN", "starting_structure": "a calculated one from the Alexandria database"}, "values": {"unscreened_plasma_energy_of_free_electrons_eV": 4.31, "least_unscreened_plasma_energy_over_polarisations_eV": 3.02, "polarisation_of_plasmon_and_onset": "across c", "lowest_plasmon_eV": 15.31, "interband_onset_eV": null, "reflectance_percent": {"450 nm": 42, "550 nm": 45, "633 nm": 46, "650 nm": 47}, "permittivity_at_633_nm": {"ε1": 0.5, "ε2": 13}, "interband_ε2": {"0.5 eV": 54, "0.75 eV": 38, "1 eV": 25, "1.25 eV": 21, "1.5 eV": 16, "2 eV": 13, "3 eV": 11, "5 eV": 9.9}, "colour_CIELAB": {"L*": 73, "a*": -2, "b*": 3, "C*": 4}, "sunlight_absorbed_by_an_opaque_piece_percent": 44, "daylight_through_a_10_nm_film_percent": 32, "width_of_hyperbolic_range_eV": 0.0, "absorption_of_a_small_sphere_in_water_um2_per_um3": {"400 to 700 nm": 19, "700 to 1350 nm": 7.6}, "mean_interband_ε2_from_800_to_2500_nm": 28}, "ground_state": {"method": "r²SCAN", "program": "dft", "energy_above_hull_meV_per_atom": 12, "magnetic_order": "none"}, "notes_on_the_results": {"notes": ["The free electrons' plasma energy is 4.31 eV (4.8 across c and 3.0 along c). The plasmon is given for light polarised across c, where the crystal conducts best. That polarisation's ε₁ first rises through zero at 1.74 eV, but with an ε₂ of 14 that is too damped to count as a plasmon. The lowest zero that is sharp, or has little loss, is the plasmon at 15.31 eV.", "Up to 8 eV, the mean ε₂ of the transitions between bands has a local peak of 10 at 4.8 eV. For light polarised across c, the ε₂ of the transitions between bands is already over 1 at 0.3 eV, the lowest energy that is looked at, so no onset is given. A clear window, in which it stays under 1 just above the plasmon, is looked for only where the plasmon lies under 5 eV.", "At 633 nm, by axis, ε is 1.1 + 15i across c and −0.78 + 9.8i along c. Depending on the polarisation, it reflects 47% across c and 44% along c, a contrast of 3 points.", "Between 0.5 and 5 eV, a small sphere of it in water absorbs with its most prominent peak at 3.70 eV, where its cross-section for each volume is 40 μm² per μm³ and ε is 0.17 + 7.9i for the polarisation that absorbs most. The sphere's plasmon needs ε₁ near −3.5 and a small ε₂.", "From 5.67 eV to 6.30 eV, ε₁ is negative for one polarisation and positive for another, and that is the widest of several such stretches. But to count as hyperbolic it has to be larger in size than ε₂ in both, and no such range is 0.05 eV wide. Within that stretch it comes nearest at 5.94 eV, where ε is −0.89 + 7.6i across c and 0.89 + 7.6i along c."]}, "run_times": {"this_property": ["r²SCAN single point with independent-particle optics (10 atoms, 384 k-points, 192-point k-mesh for the optics, 152 bands, k·p interpolation between the k-points): 2.1 min on 4 vCPUs (AMD EPYC)."]}}